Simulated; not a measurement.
{"formula": "C13H17ClN2O", "space_group": "P-1", "property": "electric field gradients and quadrupole couplings", "method": {"name": "r²SCAN+rVV10", "program": "dft", "known_error": "In our tests on 74 crystals, 83 quadrupole couplings of various elements lay typically 10% from the measured ones, and within 25% four times in five, though small ones can be far off."}, "notes": ["The gradients are for atoms at rest. Vzz is the tensor's principal value of largest size. A coupling is the size of eQVzz/h, for the isotope's tabulated quadrupole moment Q (Stone, IAEA, INDC(NDS)-0833, 2021). A site's number counts its element's sites in the structure's order.", "Our tests had no ²H, and no ¹⁴N in a molecule. Where water or a CH₃, NH₃ or NH₄ group turns, a measured coupling is an average, and can be far smaller.", "The remaining notes are on the crystal's structure and ground state.", "In a crystal of molecules, the gap in r²SCAN+rVV10 was typically 35 to 45% narrower than by G₀W₀ in our tests."], "caution": "Some of these results are doubtful; see the notes after them.", "structure": {"cell": {"a": 6.851, "b": 8.276, "c": 11.327, "alpha": 70.84, "beta": 85.59, "gamma": 87.82}, "sites": [["C", "2i", 0.0336, 0.098, 0.2633], ["C", "2i", 0.0902, 0.6872, 0.6657], ["C", "2i", 0.0955, 0.5467, 0.6251], ["C", "2i", 0.1058, 0.921, 0.3394], ["C", "2i", 0.1368, 0.1643, 0.1347], ["C", "2i", 0.1924, 0.8935, 0.7479], ["C", "2i", 0.2535, 0.7459, 0.7037], ["C", "2i", 0.2766, 0.4653, 0.6207], ["C", "2i", 0.2711, 0.1761, 0.9403], ["C", "2i", 0.2724, 0.3553, 0.9538], ["C", "2i", 0.3232, 0.9101, 0.3605], ["C", "2i", 0.4324, 0.6635, 0.6993], ["C", "2i", 0.4433, 0.5226, 0.6571], ["H", "2i", 0.0368, 0.499, 0.399], ["H", "2i", 0.0184, 0.8856, 0.4289], ["H", "2i", 0.0706, 0.8305, 0.2921], ["H", "2i", 0.1704, 0.9398, 0.0865], ["H", "2i", 0.1713, 0.4211, 0.1197], ["H", "2i", 0.2292, 0.8711, 0.8444], ["H", "2i", 0.1796, 0.4455, 0.8884], ["H", "2i", 0.184, 0.1749, 0.864], ["H", "2i", 0.2576, 1.0142, 0.6883], ["H", "2i", 0.2872, 0.3547, 0.5889], ["H", "2i", 0.3624, 1.0022, 0.4049], ["H", "2i", 0.3614, 0.7825, 0.4217], ["H", "2i", 0.4117, 0.9345, 0.272], ["H", "2i", 0.4193, 0.1285, 0.9265], ["H", "2i", 0.4201, 0.4051, 0.943], ["H", "2i", 0.4185, 0.5453, 0.3431], ["H", "2i", 0.438, 0.2958, 0.2698], ["O", "2i", 0.0762, 0.219, 0.3263], ["N", "2i", 0.1776, 0.0715, 0.061], ["N", "2i", 0.1883, 0.3242, 0.082], ["Cl", "2i", 0.211, 0.6862, 0.1053]], "relaxed_in": "r²SCAN+rVV10", "starting_structure": "a measured one from the Crystallography Open Database"}, "values": {"sites": {"C1": {"Vzz_1e21_V_per_m2": 3.75, "asymmetry": 0.46}, "C2": {"Vzz_1e21_V_per_m2": -3.76, "asymmetry": 0.33}, "C3": {"Vzz_1e21_V_per_m2": 2.05, "asymmetry": 0.23}, "C4": {"Vzz_1e21_V_per_m2": 1.08, "asymmetry": 0.58}, "C5": {"Vzz_1e21_V_per_m2": 3.31, "asymmetry": 0.54}, "C6": {"Vzz_1e21_V_per_m2": 1.4, "asymmetry": 0.64}, "C7": {"Vzz_1e21_V_per_m2": 1.77, "asymmetry": 0.89}, "C8": {"Vzz_1e21_V_per_m2": 2.74, "asymmetry": 0.19}, "C9": {"Vzz_1e21_V_per_m2": 3.36, "asymmetry": 0.32}, "C10": {"Vzz_1e21_V_per_m2": 3.57, "asymmetry": 0.45}, "C11": {"Vzz_1e21_V_per_m2": 0.76, "asymmetry": 0.37}, "C12": {"Vzz_1e21_V_per_m2": 2.78, "asymmetry": 0.12}, "C13": {"Vzz_1e21_V_per_m2": 2.57, "asymmetry": 0.02}, "H1": {"Vzz_1e21_V_per_m2": 2.92, "asymmetry": 0.07, "isotope": "2H", "quadrupole_coupling_size_MHz": 0.202, "highest_NQR_line_MHz": 0.155}, "H2": {"Vzz_1e21_V_per_m2": 2.7, "asymmetry": 0.04, "isotope": "2H", "quadrupole_coupling_size_MHz": 0.186, "highest_NQR_line_MHz": 0.142}, "H3": {"Vzz_1e21_V_per_m2": 2.61, "asymmetry": 0.04, "isotope": "2H", "quadrupole_coupling_size_MHz": 0.18, "highest_NQR_line_MHz": 0.137}, "H4": {"Vzz_1e21_V_per_m2": 2.67, "asymmetry": 0.2, "isotope": "2H", "quadrupole_coupling_size_MHz": 0.185, "highest_NQR_line_MHz": 0.148}, "H5": {"Vzz_1e21_V_per_m2": 3.0, "asymmetry": 0.15, "isotope": "2H", "quadrupole_coupling_size_MHz": 0.207, "highest_NQR_line_MHz": 0.163}, "H6": {"Vzz_1e21_V_per_m2": 2.6, "asymmetry": 0.04, "isotope": "2H", "quadrupole_coupling_size_MHz": 0.18, "highest_NQR_line_MHz": 0.137}, "H7": {"Vzz_1e21_V_per_m2": 2.73, "asymmetry": 0.07, "isotope": "2H", "quadrupole_coupling_size_MHz": 0.189, "highest_NQR_line_MHz": 0.145}, "H8": {"Vzz_1e21_V_per_m2": 2.74, "asymmetry": 0.06, "isotope": "2H", "quadrupole_coupling_size_MHz": 0.189, "highest_NQR_line_MHz": 0.145}, "H9": {"Vzz_1e21_V_per_m2": 2.73, "asymmetry": 0.04, "isotope": "2H", "quadrupole_coupling_size_MHz": 0.188, "highest_NQR_line_MHz": 0.143}, "H10": {"Vzz_1e21_V_per_m2": 2.89, "asymmetry": 0.06, "isotope": "2H", "quadrupole_coupling_size_MHz": 0.2, "highest_NQR_line_MHz": 0.153}, "H11": {"Vzz_1e21_V_per_m2": 2.79, "asymmetry": 0.02, "isotope": "2H", "quadrupole_coupling_size_MHz": 0.193, "highest_NQR_line_MHz": 0.146}, "H12": {"Vzz_1e21_V_per_m2": 2.79, "asymmetry": 0.03, "isotope": "2H", "quadrupole_coupling_size_MHz": 0.193, "highest_NQR_line_MHz": 0.146}, "H13": {"Vzz_1e21_V_per_m2": 2.79, "asymmetry": 0.04, "isotope": "2H", "quadrupole_coupling_size_MHz": 0.193, "highest_NQR_line_MHz": 0.147}, "H14": {"Vzz_1e21_V_per_m2": 2.67, "asymmetry": 0.05, "isotope": "2H", "quadrupole_coupling_size_MHz": 0.185, "highest_NQR_line_MHz": 0.141}, "H15": {"Vzz_1e21_V_per_m2": 2.65, "asymmetry": 0.05, "isotope": "2H", "quadrupole_coupling_size_MHz": 0.183, "highest_NQR_line_MHz": 0.14}, "H16": {"Vzz_1e21_V_per_m2": 2.9, "asymmetry": 0.08, "isotope": "2H", "quadrupole_coupling_size_MHz": 0.201, "highest_NQR_line_MHz": 0.154}, "H17": {"Vzz_1e21_V_per_m2": 2.89, "asymmetry": 0.06, "isotope": "2H", "quadrupole_coupling_size_MHz": 0.2, "highest_NQR_line_MHz": 0.153}, "O": {"Vzz_1e21_V_per_m2": 17.0, "asymmetry": 0.87, "isotope": "17O", "quadrupole_coupling_size_MHz": 10.5, "highest_NQR_line_MHz": 2.85}, "N1": {"Vzz_1e21_V_per_m2": -6.99, "asymmetry": 0.5, "isotope": "14N", "quadrupole_coupling_size_MHz": 3.45, "highest_NQR_line_MHz": 3.02}, "N2": {"Vzz_1e21_V_per_m2": -6.39, "asymmetry": 0.44, "isotope": "14N", "quadrupole_coupling_size_MHz": 3.16, "highest_NQR_line_MHz": 2.72}, "Cl": {"Vzz_1e21_V_per_m2": 3.61, "asymmetry": 0.36, "Vzz_axis": "towards a neighbouring H", "isotope": "35Cl", "quadrupole_coupling_size_MHz": 7.13, "highest_NQR_line_MHz": 3.64}}}, "ground_state": {"method": "r²SCAN+rVV10", "program": "dft", "energy_above_hull_meV_per_atom": 158, "magnetic_order": "none"}, "notes_on_the_results": {"notes": ["By Löwdin's projections, Cl's p orbital along the axis of Vzz holds 1.83 electrons, and the two across it 1.94 each on average. These counts move charge from anions to cations, so they compare only between sites with like neighbours, and to about 0.03 electron. In our tests an imbalance of under 0.2 electron followed the gradient poorly.", "Where the asymmetry is near 1, Vzz's sign and axis say little.", "The remaining notes are on the crystal's structure and ground state.", "Its volume ends 7% smaller than in the measured structure from which it began. The calculation leaves out thermal and zero-point expansion."]}, "run_times": {"this_property": ["r²SCAN+rVV10 single point with electric field gradients (68 atoms, 72 k-points): 22 s on 16 vCPUs (AMD EPYC).", "r²SCAN+rVV10 single point (68 atoms, 72 k-points): 33 s on 16 vCPUs (AMD EPYC).", "Together these used 15 vCPU-minutes."]}}